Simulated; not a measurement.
{"property": "binding energies and charge levels of a defect pair", "host": "crystalline InGaZnO₄, with Ga and Zn ordered in rows", "formula": "InGaZnO4", "space_group": "P2/m", "defect": "Ga on a site of Zn next to Sn on a site of Ga", "symbol": "Ga_Zn–Sn_Ga", "method": "The defects' values and the gaps are calculated by DFT, and not measured. The main ones are the hybrid HSE06's, with PBE0's and r²SCAN's beside them where those were obtained. The program is the DFT code, a plane-wave PAW code, at 420 eV, with one mean-value k-point in each supercell. In every functional the cell is held at r²SCAN's lattice, and the host's sites and the distances between them are r²SCAN's. At each charge r²SCAN relaxed many starts in the small cell (sites, bonds made or broken, spins and random moves), and the best of those in the main cell. HSE06 then relaxed the best few at the charges that might be stable, with further starts where a carrier might settle on one atom. PBE0, whose gap is wider, relaxed HSE06's lowest states again. Charged cells have Kumagai and Oba's correction (Phys. Rev. B 89, 195205), by our own code, with the static permittivity. Band edges are the perfect crystal's in the same functional, a hybrid's from a coarse mesh plus r²SCAN's change to a fine one, and they aren't shifted to the measured gap. As a check of the size, r²SCAN's lowest structures were relaxed again in the large cell. There is no spin–orbit coupling, dispersion term or vibrational energy. Each run's spin is collinear and fixed. Open shells with no net spin were tried only on dangling bonds in a covalent crystal, or where some moments had turned over by themselves. Holes on separate anions were mostly tried only with parallel spins, so their net spin is undecided.", "known_error": "Against 60 measured levels of pairs, most of them in Si and none a deep one in an oxide, this method's HSE06 missed by 0.09 eV on average and by at most 0.42, so close levels or spins may be in the wrong order, and 14 of the 60 came out metastable or at or beyond a band's edge. Against 18 measured binding energies HSE06 missed by 0.21 eV on average and by at most 0.74, nearly always binding too strongly. Other functionals' values weren't checked against measurements. Levels in wide-gap oxides and nitrides are probably less sure, since they move with the share of exact exchange. The large cell moved about 95% of r²SCAN's levels and bindings by 0.09 eV or less, though it tends to move a layered host's further. Searching 61 defects again, with three times the random moves, found a lower state in HSE06 for 5 of them, by 0.2 to 0.5 eV, and at 7 of 183 stable charges.", "definitions": "The two parts are nearest neighbours of their kinds of site, and an interstitial lies beside its partner or on an atom beside it. A binding energy is the separate parts' energy less the pair's, so it's positive where they attract. At a fixed charge the parts share it in the cheapest way that their counted states allow, which may leave a hole (h⁺) or an electron (e⁻) to the crystal. At a given Fermi level each has its own stable charge, and electrons come and go at that level. A neutral defect is the lowest of its neutral state and its charged ones with their carriers given to the crystal, at the band's edge or self-trapped. Each charge has the lowest sites, shape and spin that were found for it, so a level may join states on unlike sites. Levels are thermodynamic. Stable charges, structures and unlabelled values are HSE06's. A level at or just beyond an edge is of a localised state, and may lie inside the real gap, above all where HSE06's is too narrow. Another functional's values are for the same charges, from its own valence band, and may lie outside its own gap. They're left out where no such state was obtained in it, or its lowest isn't counted. A state isn't counted if a carrier has over 30% of its weight spread on the far half of the atoms, so shallow, hydrogen-like levels are missing, and such a donor or acceptor shows as charged across the gap. Nor is one in which the host breaks down at an extreme charge, by joining its anions with more holes than the parts bring or by further atoms leaving their sites, though most that have a milder charge's shape do count, as do most pairs with v_O at +2. Such states weren't searched in full. A state's energy is its cell's less the perfect cell's, with its electrons exchanged at the valence band's top and no reservoir for its atoms. Its nearest atoms are in Å from its middle. An atom's moment is the spin in its share of the cell, which can be a neighbour's dangling bond's. A small v is a vacancy.", "notes_with_values_in_HSE06_unless_they_name_another_method": [], "band_gap_eV": {"HSE06": 2.98, "PBE0": 3.68, "r2SCAN": 1.78}, "binding_energies": {"at_fixed_charge": [{"reaction": "Ga_Zn(+1) + Sn_Ga(+1) → Ga_Zn–Sn_Ga(+2)", "binding_eV": {"HSE06": -0.37, "PBE0": -0.37, "r2SCAN": -0.36, "r2SCAN_in_the_large_cell": -0.36}}], "by_fermi_level_in_HSE06": [{"fermi_level": "the valence band's top", "reaction": "Ga_Zn(+1) + Sn_Ga(+1) → Ga_Zn–Sn_Ga(+2)", "binding_eV": {"HSE06": -0.37}}, {"fermi_level": "mid-gap", "reaction": "Ga_Zn(+1) + Sn_Ga(+1) → Ga_Zn–Sn_Ga(+2)", "binding_eV": {"HSE06": -0.37}}, {"fermi_level": "the conduction band's bottom", "reaction": "Ga_Zn(+1) + Sn_Ga(+1) → Ga_Zn–Sn_Ga(+2)", "binding_eV": {"HSE06": -0.37}}], "between_neutral_defects_in_HSE06": {"binding_eV": {"HSE06": -0.37}, "with_their_carriers_in_the_crystal": ["Ga_Zn–Sn_Ga(+2)", "Ga_Zn(+1)", "Sn_Ga(+1)"]}}, "stable_charges_in_HSE06": [2], "charge_transition_levels": [], "parts_alone": {"Ga_Zn": {"stable_charges_in_HSE06": [1], "charge_transition_levels": []}, "Sn_Ga": {"stable_charges_in_HSE06": [1], "charge_transition_levels": []}}, "states": [{"method": "HSE06", "charge": 2, "stable_for_fermi_levels_eV": [0.0, 2.98], "net_spin_μB": 0, "structure": "One Ga lies on a 5-fold site of Zn, with 5 O at 1.84 to 2.30 Å. One Sn lies on a 5-fold site of Ga, with 5 O at 1.96 to 2.11 Å. Those two atoms are 3.39 Å apart.", "energy_eV": {"HSE06": -2713.533}, "of_which_Kumagai_Oba_correction_eV": 0.734, "nearest_atoms": ["Ga -1.70 -0.01 0.06", "Sn 1.70 0.01 -0.06", "O -3.27 0.88 -0.25", "O -1.69 -1.84 -0.24", "O -1.60 0.02 1.95", "O -0.08 0.97 -0.22", "O 3.37 0.99 -0.31", "O 1.73 -1.95 -0.25", "O 1.67 0.02 1.94", "O 1.71 0.06 -2.16", "O -1.71 -0.05 -2.24"], "next_state_found": {"method": "HSE06", "higher_by_eV": {"HSE06": 0.17}, "net_spin_μB": 0, "structure": "One Ga lies on a 5-fold site of Zn, with 5 O at 1.85 to 2.37 Å. One Sn lies on a 5-fold site of Ga, with 5 O at 1.96 to 2.18 Å. Those two atoms are 3.27 Å apart."}}], "search": {"charges_tried": [0, 1, 2], "r2SCAN_relaxations_in_the_small_cell": 133, "r2SCAN_relaxations_in_the_main_cell": 9, "HSE06_relaxations": 6}, "host_crystal": {"lattice": "relaxed in r²SCAN", "primitive_cell_Å": ["6.6339 0.0247 0.0277", "-1.6478 2.8541 0.0000", "1.6985 0.9806 8.6079"], "atoms_Å": ["Ga 1.6543 2.8578 0.0470", "In 1.6927 2.8800 5.5759", "Ga 0.0327 1.9216 2.4968", "O 1.6350 2.8467 2.2002", "O 0.0520 1.9327 0.3436", "O 6.6606 1.9428 4.4664", "O 5.0066 0.9878 6.7130", "Zn 1.6929 0.9774 8.5639", "In 5.0097 2.8923 5.5897", "Zn 3.3403 1.9285 2.5878", "O 5.0529 2.9173 2.3209", "O 3.2680 1.8868 0.2505", "O 3.3670 1.9440 4.5695", "O 1.6662 0.9620 6.5822"], "static_permittivity_in_r2SCAN_xx_yy_zz": [9.2, 9.1, 17.2], "supercells": {"small": {"atoms": 84, "nearest_image_Å": 9.9}, "main": {"atoms": 168, "nearest_image_Å": 13.2, "matrix": [[-2, -3, 1], [0, 3, -1], [-1, -3, -1]], "k_point": [0.147, 0.187, -0.292]}, "large": {"atoms": 336, "nearest_image_Å": 17.3}}}, "run_times": ["search of many r²SCAN relaxations, four at a time, in the small cell, 7 runs (84 atoms): 394 to 1,328 s each on 16 vCPUs (AMD EPYC).", "r²SCAN relaxation, in the main cell, 10 runs: 71 to 155 s each on 8 vCPUs (AMD EPYC, Intel Xeon).", "HSE06 band edges, in the primitive cell (14 atoms): 20 s on 32 vCPUs (AMD EPYC).", "r²SCAN band edges, in the primitive cell, 2 runs (14 atoms): 8 to 75 s each on 32 vCPUs (AMD EPYC).", "HSE06 relaxation, in the main cell, 7 runs: 7 to 13 s each on one H100.", "r²SCAN relaxation, in the large cell: 64 s on 32 vCPUs (AMD EPYC).", "r²SCAN relaxation, in the large cell, 2 runs: 7 to 11 s each on one H100.", "PBE0 relaxation, in the main cell, 3 runs: 7 to 10 s each on one H100.", "PBE0 band edges, in the primitive cell (14 atoms): 19 s on 32 vCPUs (AMD EPYC)."]}